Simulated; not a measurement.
{"formula": "In2Bi3", "space_group": "P1", "property": "relaxed structure and formation energy", "method": {"name": "r²SCAN+rVV10", "program": "our DFT code"}, "notes": ["The values with spin–orbit coupling rest on a further run, with no atom moved. All the others leave it out. In our tests on six compounds, our DFT code and VASP differed by 0.01 eV per atom on average in the coupling's effect on the formation energy.", "The hull is built from a list of measured and predicted phases of these elements, in the same method. Most of those were relaxed by a learned potential and then loosely by DFT, which in a few left the potential's cell as it was.", "Without spin–orbit coupling, which lowers free atoms of Tl, Pb, Bi and Po, the cohesive energy is too high.", "The states at the Fermi level are averaged over about 0.1 eV.", "A label such as In1 counts that element's sites, in the structure's order.", "The formation energy is relative to fcc In and rhombohedral Bi.", "Our list of phases has no other structure of this formula, so none was compared."], "structure": {"cell": {"a": 7.029, "b": 6.887, "c": 8.133, "alpha": 103.12, "beta": 103.87, "gamma": 116.83}, "sites": [["In", "1a", 0, 0, 0], ["In", "1a", 0.0287, 0.893, 0.4917], ["In", "1a", 0.1758, 0.5415, 0.7837], ["In", "1a", 0.6429, 0.1463, 0.2775], ["Bi", "1a", 0.1789, 0.7069, 0.2005], ["Bi", "1a", 0.1778, 0.3627, 0.3904], ["Bi", "1a", 0.4259, 0.113, 0.8863], ["Bi", "1a", 0.6092, 0.6437, 0.0788], ["Bi", "1a", 0.702, 0.5184, 0.6037], ["Bi", "1a", 0.7394, 0.0564, 0.6757]], "relaxed_in": "r²SCAN+rVV10", "before_relaxation": {"source": "a calculated one from the Alexandria database", "space_group": "P1", "cell": {"a": 6.954, "b": 6.964, "c": 8.335, "alpha": 103.11, "beta": 103.38, "gamma": 115.93}, "sites": [["In", "1a", 0, 0, 0], ["In", "1a", 0.0727, 0.9091, 0.499], ["In", "1a", 0.226, 0.5762, 0.7831], ["In", "1a", 0.6379, 0.1479, 0.2848], ["Bi", "1a", 0.172, 0.6879, 0.1812], ["Bi", "1a", 0.1943, 0.3672, 0.3898], ["Bi", "1a", 0.4537, 0.1293, 0.8897], ["Bi", "1a", 0.6274, 0.6527, 0.1042], ["Bi", "1a", 0.7191, 0.5484, 0.6084], ["Bi", "1a", 0.7778, 0.1029, 0.6845]]}}, "values": {"formation_energy_eV_per_atom": 0.082, "energy_above_hull_meV_per_atom": 114, "cohesive_energy_eV_per_atom": 2.5, "band_gap_eV": 0.0, "states_at_fermi_level_per_eV_per_atom": 0.48, "unenhanced_sommerfeld_coefficient_mJ_per_K2_per_mol_of_atoms": 1.13, "density_g_per_cm3": 9.04, "volume_Å3_per_atom": 31.45, "magnetic_order": "none", "formation_energy_with_spin_orbit_eV_per_atom": 0.058, "band_gap_with_spin_orbit_eV": 0.0, "states_at_fermi_level_with_spin_orbit_per_eV_per_atom": 0.48, "dimensions_of_bonding": 3, "is_polar": true, "nearest_neighbours_Å": {"In–Bi": 3.03}, "neighbours": {"In1, In2, In3 and In4": "6 Bi at 3.03 to 3.40 Å", "Bi1 and Bi4": "4 In at 3.05 to 3.34 Å and 3 Bi (1 at 3.11 and 2 at 3.57 to 3.68 Å)", "Bi2 and Bi3": "4 In at 3.09 to 3.29 Å and 2 Bi at 3.11 to 3.20 Å", "Bi5 and Bi6": "4 In at 3.03 to 3.40 Å and 3 Bi at 3.20 to 3.49 Å"}, "lowest_mixture_of_other_formulas": [{"formula": "InBi", "space_group": "F-43m", "share_of_atoms": 0.8, "formation_energy_eV_per_atom": -0.04, "structure_is_from": "the Materials Project"}, {"formula": "Bi", "share_of_atoms": 0.2}], "energy_above_that_mixture_meV_per_atom": 114}, "notes_on_the_results": {"notes": ["DFT reaches this structure both by itself and after a learned potential has taken the relaxation's first steps. No distortion of lower symmetry was looked for, except any that an order of spins or orbitals brings, so the crystal may be unstable against one.", "The crystal's structure is within 0.1 Å of space group Cc.", "The InBi in the mixture lies 13 meV per atom below a measured form, which is in space group P4/nmm (COD 9008957).", "No moments survive from a start with parallel spins."], "on_the_method": {"known_error": "On compounds with a large volume per atom in our tests, it missed measured formation enthalpies by 0.06 eV per atom and volumes by 1.7% on average. Its competing phases and elements may have used any of our builds. Put on one zero, their energies agreed within 0.13 meV per atom in nine of ten, but about one magnetic run in fifty ended in another state."}}, "run_times": {"relaxation_and_ground_state": ["The learned potential PET-MAD, first guess at the structure, which DFT may not use (10 atoms): 20 s on 4 vCPUs (AMD EPYC).", "Our DFT code, r²SCAN+rVV10 single point, 4 runs (10 atoms): from 7 s (36 k-points, spin-polarised) to 21 s (100 k-points, spin-polarised, light settings) on 16 vCPUs, summing to 54 s.", "Our DFT code, r²SCAN+rVV10 relaxation, 6 runs (10 atoms): from 13 s (48 k-points, 11 steps) to 4.3 min (294 k-points, 8 steps) on 16 vCPUs, summing to 9.0 min.", "Our DFT code, r²SCAN+rVV10 single point with band energies (10 atoms, 180 k-points, bands at 384 k-points): 24 s on 16 vCPUs (AMD EPYC).", "Our DFT code, r²SCAN+rVV10 single point with density of states (10 atoms, 64 k-points, 512-point k-mesh for the density of states): 57 s on 16 vCPUs (Intel Xeon).", "Our DFT code, r²SCAN+rVV10+SOC single point with density of states (10 atoms, 64 k-points, 512-point k-mesh for the density of states): 59 s on 16 vCPUs (AMD EPYC).", "Together these used 3.3 vCPU-hours."]}}